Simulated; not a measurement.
{"formula": "SnF2", "space_group": "P4_12_12", "property": "Mössbauer parameters", "of": {"nucleus": "119Sn"}, "method": {"name": "r²SCAN", "program": "dft", "known_error": "In our tests its isomer shifts missed 27 measured ones by 0.12 mm/s on average, and its splittings were typically a quarter off, and too large for tin(II)."}, "notes": ["The parameters are for atoms at rest. Velocities are for the γ ray of 23.87 keV. The splitting has the sign of eQVzz, for the excited level's tabulated quadrupole moment Q of −132 mb (Stone, IAEA, INDC(NDS)-0833, 2021).", "The isomer shift is against CaSnO₃ or SnO₂, from the density at the nucleus by a straight line that is fitted to the measured shifts of 27 sites. How well it ranks similar crystals hasn't been tested.", "Spin–orbit coupling is left out, which can move the gradients at and beside Sn. In our tests it moved some heavy elements' by next to nothing, and Bi's in Bi₂Se₃ by over half.", "The remaining notes are on the crystal's structure and ground state.", "A real form can lie above another if it is made at high pressure or temperature. DFT can also misrank two forms, as r²SCAN puts rutile above anatase, and hcp Co above bcc.", "The gap of a halide in r²SCAN is typically 25 to 35% too narrow, by our tests."], "values": {"sites": {"Sn": {"isomer_shift_mm_per_s": 3.5, "quadrupole_splitting_mm_per_s": 1.84, "Vzz_1e21_V_per_m2": -22.1, "asymmetry": 0.17, "Vzz_axis": "at right angles to c"}}}, "structure": {"cell": {"a": 5.056, "c": 8.594}, "sites": [["Sn", "4a", 0.0024, 0.0024, 0], ["F", "8b", 0.1349, 0.2789, 0.6569]], "relaxed_in": "r²SCAN", "starting_structure": "a calculated one from the Materials Project"}, "ground_state": {"method": "r²SCAN", "program": "dft", "energy_above_hull_meV_per_atom": 8, "magnetic_order": "none"}, "notes_on_the_results": {"notes": ["By Löwdin's projections, Sn's valence shell holds 1.77 s and 1.12 p electrons, of which the p orbital along the axis of Vzz holds 0.51 electrons, and the two across it 0.30 each on average. These counts move charge from anions to cations, so they compare only between sites with like neighbours, and to about 0.03 electron. In our tests such counts followed large changes of a gradient, but not always those of about 10%. In a few test crystals an s electron was worth about +3.6 mm/s of shift, and a p electron −0.4.", "The remaining notes are on the crystal's structure and ground state.", "The crystal lies 8 meV per atom above another structure of this formula, one from our own calculations in space group Pbcn."]}, "run_times": {"this_property": ["r²SCAN single point with electric field gradients (12 atoms, 192 k-points): 11 s on 4 vCPUs (AMD EPYC).", "r²SCAN single point (12 atoms, 192 k-points): 16 s on 4 vCPUs (AMD EPYC).", "Together these used 1.8 vCPU-minutes."]}}